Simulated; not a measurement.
{"material": "amorphous Hf₆₀La₂₆Ti₁₄ oxide", "family": "amorphous high-κ oxides", "design": {"base": "Hf", "second": "Ti", "second_percent": 14, "third": "La", "third_percent": 26, "fourth": null, "fourth_percent": 0, "nitrogen": 0}, "nominal_atomic_percent": {"Hf": 20.91, "La": 9.06, "O": 65.16, "Ti": 4.88}, "method": "One cell of this glass, which learned potentials quenched from the melt and DFT then relaxed. One cell's values scatter about the glass's. Springs kept the hot anions from pairing. So fast a quench leaves more disorder than a real glass has, and the composition may really crystallise or unmix. VASP then calculated the cells in r²SCAN+rVV10 at one k-point, without spin. A cell counts as relaxed if no force is over 0.15 eV/Å. A learned potential proposes how the ions follow a strain or a field, and directions in which it slides are pinned. That can leave one cell's modulus a fifth too high. The moduli are Voigt's averages, an upper bound. Neighbours are counted within 1.32 times the cation's usual distance to its three nearest anions, and their means are over the cations. The mean bond length averages each kind of bond's median. The formation energy is from the elements' crystals and molecules, whose runs had their own cutoff and k-meshes, with no correction. The electrons' responses are plain r²SCAN's. The spectrum is of independent electrons on a finer mesh, with the empty bands raised by HSE06's shift. Tauc's line is fitted where α is 30,000 to 200,000 per cm, and no gap is given where it ends well below the cells' lowest transitions. The index is at 633 nm, from ε∞ in a finite field, with that spectrum's dispersion.", "check_against_measurements": {"summary": "Against measurements on dense films and bulk glasses of oxides and oxynitrides, this method's mean error, and its root-mean-square error in a change, were: density 1% low and 5% (45 cases); Young's modulus 18% low and 21% (29 cases); index 1% high and 3% (34 cases); dielectric constant κ 3% low and 37% (76 cases); Tauc gap 13% low and 23% (31 cases, and 1 with no value). Over amorphous materials of all sorts, they were 1% high and 2% for 50 bond lengths, and 1% high and 13% for 53 coordination numbers. No formation energy or thermal conductivity was compared.", "properties": {"density": {"bar": "met", "least_change_taken_as_resolved": "12%"}, "Young's modulus": {"bar": "missed, with an error in a change of 21% (23% among films), against a bar of 11% and 64% for predicting no change", "least_change_taken_as_resolved": "26%"}, "refractive index": {"bar": "missed, with an error in a change of 4.1% among films, against a bar of 3.5% and 19% for predicting no change", "least_change_taken_as_resolved": "7%"}, "dielectric constant κ": {"bar": "missed, with an error in a change of 37% (45% among films), against a bar of 15% and 90% for predicting no change", "least_change_taken_as_resolved": "57%"}, "Tauc gap": {"bar": "missed, with an error in a change of 23%, against a bar of 9% and 39% for predicting no change", "least_change_taken_as_resolved": "26%"}, "mean bond length": {"bar": "missed, with an error in a change of 2.7% among films, against a bar of 2% and 22% for predicting no change", "least_change_taken_as_resolved": "4%"}, "mean coordination number": {"bar": "missed, with an error in a change of 13% (15% among films), against a bar of 10% and 69% for predicting no change", "least_change_taken_as_resolved": "17%"}}}, "atoms_in_the_cell": {"Hf": 21, "La": 10, "O": 67, "Ti": 5}, "density_g_per_cm3": 7.717, "youngs_modulus_gpa": 115.937, "mean_coordination": 6.389, "mean_bond_length_angstrom": 2.208, "formation_energy_ev_per_atom": -3.714, "static_dielectric_constant": 21.821, "refractive_index": 2.1, "tauc_gap_ev": 4.547, "bulk_modulus_gpa": 106.591, "shear_modulus_gpa": 43.958, "electronic_dielectric_constant": 4.269, "hse06_gap_between_levels_at_gamma_ev": 4.654, "failures": [], "structure_from_the_learned_potential": {"cubic_cell_side_angstrom": 11.153, "positions_angstrom": {"Hf": [[1.971, 4.637, 3.059], [2.685, 9.452, 10.175], [6.271, 2.51, 5.035], [2.71, 1.135, 1.913], [0.787, 1.786, 4.321], [0.592, 1.084, 10.483], [2.068, 3.359, 8.355], [7.334, 3.335, 7.915], [10.637, 9.273, 9.237], [6.914, 9.165, 4.909], [3.494, 3.852, 5.601], [7.987, 6.529, 3.095], [7.772, 8.976, 8.215], [5.024, 2.5, 10.62], [5.699, 9.554, 10.705], [10.29, 3.802, 9.489], [6.792, 5.958, 6.153], [6.381, 0.446, 2.207], [9.758, 7.783, 5.756], [1.799, 0.499, 7.341], [5.789, 4.36, 2.305]], "La": [[9.212, 9.818, 2.007], [5.222, 0.485, 7.598], [7.942, 6.199, 10.645], [9.639, 2.784, 2.221], [10.212, 4.273, 5.918], [4.1, 7.573, 2.559], [4.359, 6.088, 8.908], [9.359, 0.536, 6.278], [0.306, 6.858, 0.816], [8.252, 0.914, 10.248]], "O": [[7.337, 10.768, 3.809], [8.968, 8.264, 9.794], [0.504, 1.692, 8.552], [6.276, 2.358, 2.949], [9.881, 2.201, 4.651], [10.541, 8.4, 7.491], [6.044, 3.875, 0.358], [0.165, 8.655, 4.724], [10.137, 2.313, 10.934], [0.946, 8.368, 10.341], [2.57, 8.972, 3.663], [0.495, 0.41, 5.88], [4.352, 0.006, 2.534], [3.295, 10.488, 6.398], [1.292, 10.493, 8.93], [8.804, 6.024, 4.961], [1.874, 2.576, 6.222], [10.67, 11.124, 3.475], [8.336, 0.929, 1.517], [3.531, 8.377, 8.546], [9.047, 7.135, 1.499], [1.082, 4.606, 1.264], [6.82, 10.45, 9.262], [0.824, 1.841, 2.105], [9.193, 10.601, 8.445], [3.098, 4.761, 7.349], [3.76, 4.998, 1.903], [4.891, 9.162, 4.457], [10.372, 10.822, 10.788], [6.394, 5.124, 8.05], [2.783, 2.853, 3.789], [5.028, 0.784, 4.98], [3.526, 2.589, 0.87], [7.221, 1.498, 6.556], [7.936, 4.522, 2.637], [1.322, 3.262, 10.291], [6.478, 7.153, 4.465], [5.893, 0.842, 0.263], [5.019, 2.905, 6.543], [2.587, 7.862, 6.097], [8.457, 9.496, 6.218], [2.585, 6.023, 10.682], [2.134, 0.259, 3.765], [6.223, 6.343, 1.964], [10.165, 5.507, 10.496], [2.766, 5.544, 4.728], [5.298, 4.315, 4.4], [0.329, 4.41, 7.992], [2.12, 0.053, 0.308], [0.169, 6.361, 5.637], [0.313, 3.88, 3.903], [8.654, 8.393, 3.92], [3.743, 3.866, 9.738], [6.272, 2.087, 9.075], [9.296, 2.796, 7.768], [3.982, 8.642, 0.393], [5.988, 9.394, 6.857], [6.315, 7.893, 9.692], [6.771, 9.694, 1.25], [8.237, 3.998, 9.657], [7.528, 4.012, 5.93], [8.031, 7.162, 7.127], [1.585, 6.688, 2.905], [0.272, 9.066, 1.952], [3.185, 1.604, 8.319], [5.012, 6.911, 6.724], [4.248, 10.625, 9.72]], "Ti": [[3.847, 10.658, 4.423], [0.847, 9.811, 3.466], [1.549, 7.206, 4.802], [2.588, 4.398, 0.164], [4.101, 8.504, 6.798]]}}, "structure_relaxed_by_dft": {"cubic_cell_side_angstrom": 11.154, "positions_angstrom": {"Hf": [[1.936, 4.316, 3.208], [2.672, 9.419, 10.004], [6.497, 2.557, 5.12], [2.729, 0.875, 1.926], [0.503, 1.44, 4.002], [0.6, 0.931, 10.802], [2.232, 3.617, 8.578], [7.305, 3.421, 8.059], [10.706, 9.292, 9.074], [6.816, 9.209, 4.883], [3.808, 3.972, 5.992], [7.874, 6.603, 3.013], [7.768, 9.041, 8.184], [4.703, 2.294, 10.513], [5.696, 9.695, 10.667], [10.406, 3.806, 9.464], [6.898, 5.997, 6.155], [6.393, 0.521, 2.133], [9.737, 7.79, 5.643], [1.857, 0.83, 7.491], [5.794, 4.265, 2.34]], "La": [[9.141, 9.819, 1.946], [5.279, 0.555, 7.637], [8.005, 6.241, 10.484], [9.418, 2.908, 2.115], [10.199, 4.108, 5.902], [3.874, 7.375, 2.171], [4.548, 6.376, 9.107], [9.355, 0.428, 6.148], [0.307, 6.79, 0.734], [8.393, 1.038, 10.065]], "O": [[7.197, 10.825, 3.803], [9.044, 8.264, 9.612], [0.798, 1.945, 8.978], [6.52, 2.373, 3.071], [9.524, 1.985, 4.34], [10.647, 8.64, 7.233], [5.815, 3.463, 0.567], [0.29, 8.355, 4.546], [10.273, 2.383, 10.973], [0.966, 8.28, 10.162], [2.603, 9.16, 2.548], [0.498, 1.059, 6.034], [4.436, 0.294, 2.813], [3.217, 10.776, 6.521], [1.268, 10.585, 8.883], [8.739, 6.039, 4.842], [2.491, 2.646, 6.635], [10.671, 10.799, 3.66], [8.256, 0.968, 1.333], [3.387, 8.297, 8.282], [8.953, 7.144, 1.411], [1.018, 4.493, 1.456], [6.887, 10.556, 9.259], [0.641, 1.269, 1.797], [9.23, 10.644, 8.36], [3.325, 5.007, 7.584], [3.72, 4.674, 2.142], [4.735, 9.461, 4.688], [10.338, 10.748, 10.757], [6.611, 5.324, 8.207], [2.451, 2.371, 3.464], [4.899, 1.25, 5.212], [3.065, 2.394, 0.659], [7.314, 1.437, 6.599], [7.919, 4.596, 2.579], [1.258, 4.172, 10.238], [6.417, 7.223, 4.473], [5.436, 0.622, 0.308], [5.434, 3.166, 6.898], [2.816, 7.883, 5.506], [8.381, 9.488, 6.145], [2.769, 6.272, 0.234], [2.044, 11.138, 3.902], [6.102, 6.271, 1.915], [10.166, 5.62, 10.336], [2.455, 5.116, 5.002], [5.369, 4.282, 4.524], [0.384, 4.289, 7.826], [2.225, 10.935, 0.249], [0.001, 6.256, 5.832], [0.165, 3.554, 3.865], [8.597, 8.438, 3.857], [3.814, 4.167, 9.996], [6.292, 2.1, 9.224], [9.297, 2.731, 7.909], [4.099, 8.524, 0.03], [5.97, 9.397, 6.875], [6.384, 8.012, 9.58], [6.733, 9.725, 1.274], [8.28, 3.916, 9.832], [7.699, 4.062, 6.059], [8.145, 7.21, 7.069], [1.613, 6.502, 3.084], [0.058, 8.911, 1.8], [3.396, 1.813, 8.844], [5.074, 6.892, 6.722], [4.259, 10.513, 9.444]], "Ti": [[3.833, 11.026, 4.631], [0.945, 9.491, 3.25], [1.484, 6.836, 4.919], [2.604, 4.48, 0.352], [4.15, 8.463, 6.616]]}}, "run_times": ["melt and quench on the learned potential PET-MAD-S 1.6 (with VASP's single points, to correct its pressure), 6 runs (98 to 103 atoms): 4,089 to 4,927 s each on 4 vCPUs (Intel Xeon).", "r²SCAN+rVV10 relaxation in VASP, 6 runs (98 to 103 atoms): 682 to 13,172 s each on 16 vCPUs (AMD EPYC, Intel Xeon).", "r²SCAN response to a field in VASP, 4 runs (98 to 103 atoms): 2,029 to 3,817 s each on 16 vCPUs (AMD EPYC, Intel Xeon).", "r²SCAN+rVV10 force constants in VASP, 4 runs (98 to 103 atoms): 1,199 to 1,905 s each on 16 vCPUs (AMD EPYC, Intel Xeon).", "r²SCAN+rVV10 elastic constants in VASP, 6 runs (98 to 103 atoms): 1,280 to 4,667 s each on 16 vCPUs (AMD EPYC, Intel Xeon).", "HSE06 levels in VASP, 4 runs (98 to 103 atoms): 344 to 470 s each on 16 vCPUs (AMD EPYC, Intel Xeon).", "r²SCAN optical spectrum in VASP, 4 runs (98 to 103 atoms): 950 to 1,236 s each on 16 vCPUs (AMD EPYC)."]}